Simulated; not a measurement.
{"formula": "Am2GeMoO8", "space_group": "I-4", "property": "effective masses", "method": {"name": "r²SCAN without spin–orbit coupling or phonons, as the bare bands' conductivity masses, averaged over each edge's carriers at 300 K", "program": "The DFT code and BoltzTraP2 26.3.1"}, "notes": ["A carrier's mass is the harmonic mean over directions.", "The distance to the next band is the least at one k-point, among the states within 0.1 eV of the edge.", "A density-of-states mass is that of one band with both spins which would hold as many carriers.", "The moments are held in their order, which a real crystal may have lost at 300 K. Another order, even of nearly the same energy, can halve or double a heavy mass.", "In reality an actinide's 5f bands are much changed by spin–orbit coupling and by correlation, which are left out, so the figures for any edge that is made of them are only a rough guide.", "Coordinates of k are in the reciprocal axes of the conventional cell.", "The remaining notes are on the crystal's structure and ground state.", "Nearly all the compounds of Am from which the hull is built are copies of like elements' compounds, so a missing competing phase is likelier than usual.", "A partly filled 5f shell has several states in r²SCAN, and a calculation can end in one that is up to 0.1 eV per atom above the lowest, with another gap and another ranking of the magnetic orders. In our tests against measurement, r²SCAN bound trivalent americium too weakly, by about 0.8 eV for each Am atom, and tetravalent by 0.4. So it can make americium divalent where it really isn't.", "The ground state's moments on americium are the spins alone, without the orbital moments that spin–orbit coupling brings. In trivalent americium, the usual kind, the orbital moment cancels the spin, so americium may really have no moment.", "r²SCAN puts the filled 5f levels of americium too high and the empty ones too low, so the real gap may be much wider than r²SCAN's, as it was by 1.5 to 2 eV in our tests of three dioxides.", "With spin–orbit coupling a gap in r²SCAN is usually too narrow, so it needn't be nearer the real one than the gap without.", "r²SCAN can choose the wrong magnetic order, or give one to a crystal that really has none."], "caution": "Some of these results are doubtful; see the notes after them.", "values": {"electron_mass_mₑ": 2.4, "electron_masses_by_direction_mₑ": {"in the ab plane": 2.7, "along c": 2.0}, "electron_density_of_states_mass_mₑ": 1.4, "effective_density_of_conduction_states_at_300_K_per_cm3": 4.1e+19, "conduction_bottom_at": "Γ", "distance_to_the_next_conduction_band_of_its_spin_eV": 0.32, "distance_to_the_conduction_bottom_of_the_other_spin_eV": 0.92, "hole_mass_mₑ": 15, "hole_masses_by_direction_mₑ": {"in the ab plane": 14, "along c": 19}, "hole_density_of_states_mass_mₑ": 9.6, "effective_density_of_valence_states_at_300_K_per_cm3": 7.4e+20, "valence_top_at": "zone-boundary point k = (0, 0, 1)", "distance_to_the_next_valence_band_of_its_spin_eV": 0.0, "distance_to_the_valence_top_of_the_other_spin_eV": 1.85}, "structure": {"cell": {"a": 5.207, "c": 11.297}, "sites": [["Am", "2a", 0, 0, 0], ["Am", "2c", 0, 0.5, 0.25], ["Ge", "2b", 0, 0, 0.5], ["Mo", "2d", 0, 0.5, 0.75], ["O", "8g", 0.1504, 0.2487, 0.8323], ["O", "8g", 0.161, 0.7635, 0.4134]], "relaxed_in": "r²SCAN", "starting_structure": "a guess, made by putting other elements into another crystal's structure, with its cell estimated from like compounds, by learned potentials and a fit to DFT's volumes"}, "ground_state": {"method": "r²SCAN", "program": "dft", "energy_above_hull_meV_per_atom": 0, "magnetic_order": "ferromagnetic", "kind_of_order_is_decided_in_this_method": false}, "notes_on_the_results": {"notes": ["Spin–orbit coupling, which is left out, takes much of r²SCAN's gap, so the real masses may be far from these, and even several times lighter.", "Two bands of one spin meet at the valence top, to within 5 meV.", "The gap of these bands, 0.33 eV, is well under HSE06's, 2.36, so their edges may be other states than the real ones, or have other shapes.", "The remaining notes are on the crystal's structure and ground state.", "The magnetic order is undecided, since the lowest states are too close to rank with confidence.", "The gap depends on the order: in r²SCAN and on the same k-points, another state, with opposed spins and no net moment, has a gap that is 0.28 eV wider."], "on_the_method": {"known_error": "We have no test on magnets or on bands as narrow as its holes', whose masses depend strongly on the functional, and whose real carriers often hop as small polarons."}}, "run_times": {"this_property": ["r²SCAN single point with band energies, 4 runs (12 atoms, 256 k-points, spin-polarised): from 46 s (bands at 67 k-points) to 1.7 min (bands at 320 k-points) on 16 vCPUs (Intel Xeon), summing to 5.0 min.", "BoltzTraP2, band interpolation and Boltzmann transport (12 atoms, 8 bands, 196 irreducible k-points): 9 s on 4 vCPUs (Intel Xeon).", "Together these used 80 vCPU-minutes."]}}